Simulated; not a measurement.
{"formula": "Sr2YbSbBr3", "space_group": "P4/mmm", "property": "spin–orbit splittings at the band edges", "method": {"name": "r²SCAN with spin–orbit coupling", "program": "dft", "known_error": "In our tests on 11 semiconductors with no atom heavier than tellurium, r²SCAN's split-off energies were typically 5% under the measured ones (in Carrier and Wei, arXiv:cond-mat/0403409), while its gaps are usually too narrow, and its spin splittings have had only one test against measurement (Sakano et al., arXiv:1205.3005)."}, "notes": ["The bands, and so the gap, were made self-consistent with spin–orbit coupling, with no atom moved.", "The crystal has an inversion, which with time reversal keeps every level twofold, so no band's spins are split.", "The remaining notes are on the crystal's structure and ground state.", "r²SCAN binds trivalent Yb too weakly, by about 0.6 eV for each Yb atom beyond its usual error, and divalent YbCl₂ by 0.4, in our tests against measurement.", "r²SCAN puts ytterbium's filled 4f states too high, so the real gap may be much wider than r²SCAN's.", "The ground state's two gaps alone don't show whether spin–orbit coupling has inverted the bands.", "With spin–orbit coupling a gap in r²SCAN+rVV10 is usually too narrow, unless the bands are inverted, so it needn't be nearer the real one than the gap without."], "values": {"r²SCAN_gap_without_the_coupling_eV": 0.46, "r²SCAN_gap_with_the_coupling_eV": 0.06, "valence_top_at": "Γ", "conduction_bottom_at": "Γ", "valence_spin_splitting_meV": 0, "valence_spin_splitting_coefficient_α_eV_Å": 0, "conduction_spin_splitting_meV": 0, "conduction_spin_splitting_coefficient_α_eV_Å": 0}, "structure": {"cell": {"a": 6.323, "c": 6.17}, "sites": [["Sr", "2e", 0, 0.5, 0.5], ["Yb", "1a", 0, 0, 0], ["Sb", "1b", 0, 0, 0.5], ["Br", "1d", 0.5, 0.5, 0.5], ["Br", "2f", 0, 0.5, 0]], "relaxed_in": "r²SCAN+rVV10", "starting_structure": "a calculated one from the Open Quantum Materials Database"}, "ground_state": {"method": "r²SCAN+rVV10", "program": "dft", "energy_above_hull_meV_per_atom": 73, "magnetic_order": "none"}, "notes_on_the_results": {"notes": ["Without the coupling, the conduction edge at Γ has three levels within 24 meV. With it, the second pair of levels there lies 23 meV higher than the first, and the third 56 meV higher. The closest fit to one threefold level has a split-off energy of 39 meV. That doesn't count as a value, since unrelated levels can fit so small an energy by chance.", "Without the coupling, the valence edge isn't a threefold level that lies clear of the other bands, so it gets no split-off energy."]}, "run_times": {"this_property": ["r²SCAN single point, 2 runs (7 atoms): 6 s (36 k-points) and 9 s (150 k-points) on 4 vCPUs (Intel Xeon).", "r²SCAN single point with band energies, 2 runs (7 atoms, 5×5×5 k-mesh): 8 s (bands at 3 k-points) and 13 s (bands at 58 k-points) on 4 vCPUs (Intel Xeon).", "r²SCAN+SOC single point with band energies (7 atoms, 54 k-points, with a search for the band edges over many further k-points): 10 s on 16 vCPUs (Intel Xeon).", "Together these used 5.1 vCPU-minutes."]}}